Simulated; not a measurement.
{"formula": "C10H12O4S", "space_group": "P2_1", "property": "electric field gradients and quadrupole couplings", "method": {"name": "r²SCAN+rVV10", "program": "dft", "known_error": "In our tests on 74 crystals, 83 quadrupole couplings of various elements lay typically 10% from the measured ones, and within 25% four times in five, though small ones can be far off."}, "notes": ["The gradients are for atoms at rest. Vzz is the tensor's principal value of largest size. A coupling is the size of eQVzz/h, for the isotope's tabulated quadrupole moment Q (Stone, IAEA, INDC(NDS)-0833, 2021). A site's number counts its element's sites in the structure's order.", "Our tests had no ²H. Where water or a CH₃, NH₃ or NH₄ group turns, a measured coupling is an average, and can be far smaller.", "The remaining notes are on the crystal's structure and ground state.", "In a crystal of molecules, the gap in r²SCAN+rVV10 was typically 35 to 45% narrower than by G₀W₀ in our tests."], "caution": "Some of these results are doubtful; see the notes after them.", "values": {"sites": {"C1": {"Vzz_1e21_V_per_m2": 2.03, "asymmetry": 0.8}, "C2": {"Vzz_1e21_V_per_m2": -2.16, "asymmetry": 0.15}, "C3": {"Vzz_1e21_V_per_m2": 3.21, "asymmetry": 0.2}, "C4": {"Vzz_1e21_V_per_m2": 3.22, "asymmetry": 0.88}, "C5": {"Vzz_1e21_V_per_m2": 3.45, "asymmetry": 0.28}, "C6": {"Vzz_1e21_V_per_m2": 3.16, "asymmetry": 0.08}, "C7": {"Vzz_1e21_V_per_m2": 3.09, "asymmetry": 0.09}, "C8": {"Vzz_1e21_V_per_m2": 3.73, "asymmetry": 0.04}, "C9": {"Vzz_1e21_V_per_m2": 5.26, "asymmetry": 0.12}, "C10": {"Vzz_1e21_V_per_m2": 0.87, "asymmetry": 0.09}, "H1": {"Vzz_1e21_V_per_m2": 2.81, "asymmetry": 0.06, "isotope": "2H", "quadrupole_coupling_size_MHz": 0.195, "highest_NQR_line_MHz": 0.149}, "H2": {"Vzz_1e21_V_per_m2": 2.62, "asymmetry": 0.04, "isotope": "2H", "quadrupole_coupling_size_MHz": 0.181, "highest_NQR_line_MHz": 0.137}, "H3": {"Vzz_1e21_V_per_m2": 2.68, "asymmetry": 0.02, "isotope": "2H", "quadrupole_coupling_size_MHz": 0.186, "highest_NQR_line_MHz": 0.14}, "H4": {"Vzz_1e21_V_per_m2": 2.72, "asymmetry": 0.05, "isotope": "2H", "quadrupole_coupling_size_MHz": 0.188, "highest_NQR_line_MHz": 0.143}, "H5": {"Vzz_1e21_V_per_m2": 2.79, "asymmetry": 0.06, "isotope": "2H", "quadrupole_coupling_size_MHz": 0.193, "highest_NQR_line_MHz": 0.147}, "H6": {"Vzz_1e21_V_per_m2": 2.76, "asymmetry": 0.02, "isotope": "2H", "quadrupole_coupling_size_MHz": 0.191, "highest_NQR_line_MHz": 0.144}, "H7": {"Vzz_1e21_V_per_m2": 2.78, "asymmetry": 0.03, "isotope": "2H", "quadrupole_coupling_size_MHz": 0.192, "highest_NQR_line_MHz": 0.146}, "H8": {"Vzz_1e21_V_per_m2": 2.87, "asymmetry": 0.05, "isotope": "2H", "quadrupole_coupling_size_MHz": 0.198, "highest_NQR_line_MHz": 0.151}, "H9": {"Vzz_1e21_V_per_m2": 2.81, "asymmetry": 0.05, "isotope": "2H", "quadrupole_coupling_size_MHz": 0.194, "highest_NQR_line_MHz": 0.148}, "H10": {"Vzz_1e21_V_per_m2": 2.74, "asymmetry": 0.07, "isotope": "2H", "quadrupole_coupling_size_MHz": 0.189, "highest_NQR_line_MHz": 0.145}, "H11": {"Vzz_1e21_V_per_m2": 2.7, "asymmetry": 0.08, "isotope": "2H", "quadrupole_coupling_size_MHz": 0.186, "highest_NQR_line_MHz": 0.143}, "H12": {"Vzz_1e21_V_per_m2": 2.78, "asymmetry": 0.03, "isotope": "2H", "quadrupole_coupling_size_MHz": 0.192, "highest_NQR_line_MHz": 0.145}, "O1": {"Vzz_1e21_V_per_m2": 12.1, "asymmetry": 0.14, "Vzz_axis": "towards a neighbouring S", "isotope": "17O", "quadrupole_coupling_size_MHz": 7.51, "highest_NQR_line_MHz": 2.24}, "O2": {"Vzz_1e21_V_per_m2": 12.1, "asymmetry": 0.12, "Vzz_axis": "towards a neighbouring S", "isotope": "17O", "quadrupole_coupling_size_MHz": 7.48, "highest_NQR_line_MHz": 2.24}, "O3": {"Vzz_1e21_V_per_m2": 14.8, "asymmetry": 0.32, "Vzz_axis": "at 32° to its shortest bond (to C)", "isotope": "17O", "quadrupole_coupling_size_MHz": 9.15, "highest_NQR_line_MHz": 2.69}, "O4": {"Vzz_1e21_V_per_m2": -15.2, "asymmetry": 0.03, "Vzz_axis": "at 89° to its shortest bond (to C)", "isotope": "17O", "quadrupole_coupling_size_MHz": 9.41, "highest_NQR_line_MHz": 2.82}, "S": {"Vzz_1e21_V_per_m2": -1.22, "asymmetry": 0.65, "isotope": "33S", "quadrupole_coupling_size_MHz": 2.05, "highest_NQR_line_MHz": 1.09}}}, "structure": {"cell": {"a": 8.658, "b": 5.634, "c": 11.131, "beta": 111.13}, "sites": [["C", "2a", -0.0004, 0, 0.116], ["C", "2a", 0.0903, 0.2206, 0.3586], ["C", "2a", 0.1011, 0.038, 0.4457], ["C", "2a", 0.1848, 0.0051, 0.153], ["C", "2a", 0.2051, 0.405, 0.3866], ["C", "2a", 0.2305, 0.0413, 0.5642], ["C", "2a", 0.3328, 0.4063, 0.5062], ["C", "2a", 0.3455, 0.2255, 0.5945], ["C", "2a", 0.4164, 0.2343, 0.1588], ["C", "2a", 0.4466, 0.4278, 0.077], ["H", "2a", 0.0092, 0.8976, 0.4212], ["H", "2a", 0.0389, 0.3248, 0.8644], ["H", "2a", 0.0644, 0.5473, 0.985], ["H", "2a", 0.1951, 0.5432, 0.3164], ["H", "2a", 0.2413, 0.8998, 0.6327], ["H", "2a", 0.3927, 0.5953, 0.0914], ["H", "2a", 0.3932, 0.3804, 0.9753], ["H", "2a", 0.4231, 0.5487, 0.5301], ["H", "2a", 0.4463, 0.2292, 0.6869], ["H", "2a", 0.4676, 0.0648, 0.1448], ["H", "2a", 0.4657, 0.2768, 0.2616], ["H", "2a", 0.4202, 0.9517, 0.8971], ["O", "2a", 0.0863, 0.9398, 0.8544], ["O", "2a", 0.2151, 0.6061, 0.7771], ["O", "2a", 0.2376, 0.2084, 0.1219], ["O", "2a", 0.273, 0.8411, 0.2073], ["S", "2a", 0.0712, 0.7099, 0.7932]], "relaxed_in": "r²SCAN+rVV10", "starting_structure": "a measured one from the Crystallography Open Database"}, "ground_state": {"method": "r²SCAN+rVV10", "program": "dft", "energy_above_hull_meV_per_atom": 203, "magnetic_order": "none"}, "notes_on_the_results": {"notes": ["By Löwdin's projections, O1's p orbital along the axis of Vzz holds 1.45 electrons, and the two across it 1.76 each on average; O3's p orbital along the axis of Vzz holds 1.28 electrons, and the two across it 1.70 each on average; O4's p orbital along the axis of Vzz holds 1.82 electrons, and the two across it 1.47 each on average. These counts move charge from anions to cations, so they compare only between sites with like neighbours, and to about 0.03 electron. In our tests such counts followed large changes of a gradient, but not always those of about 10%.", "Where the asymmetry is near 1, Vzz's sign and axis say little.", "The remaining notes are on the crystal's structure and ground state.", "Its volume ends 8% smaller than in the measured structure from which it began. The calculation leaves out thermal and zero-point expansion."]}, "run_times": {"this_property": ["r²SCAN+rVV10 single point with electric field gradients (54 atoms, 96 k-points): 29 s on 16 vCPUs (AMD EPYC).", "r²SCAN+rVV10 single point (54 atoms, 96 k-points): 52 s on 16 vCPUs (AMD EPYC).", "Together these used 22 vCPU-minutes."]}}